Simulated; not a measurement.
{"formula": "C14H16N2O2", "space_group": "P2_1", "property": "refractive index and optical absorption", "method": {"name": "r²SCAN+rVV10 by independent particles, moved to HSE06's gap, without excitons, local fields, phonons or spin–orbit coupling", "program": "dft", "known_error": "In our tests on three crystals of molecules or rare-gas atoms the refractive index was 6 to 9% too high, partly because their relaxed cells are denser than the measured ones."}, "notes": ["Local fields, which are strong in a molecule or a molecular ion, would lower the index most along its bonds, and can halve the birefringence, though they hardly changed a carbonate's.", "The onsets rest on HSE06's gap, which is too narrow in such crystals, and leave out excitons, which lower a real edge and so take back much of that error, or reverse it. In our two tests, that gap lay 0.3 and 0.4 eV above the measured edge of absorption.", "Coordinates of k are in the reciprocal axes of the conventional cell.", "The remaining notes are on the crystal's structure and ground state.", "In a crystal of molecules, the gap in r²SCAN+rVV10 was typically 35 to 45% narrower than by G₀W₀ in our tests."], "values": {"refractive_index_at_long_wavelengths": 1.71, "electronic_permittivity": 2.94, "refractive_index_at_589_nm": 1.75, "refractive_index_at_589_nm_by_polarisation": {"at 34° from c": 1.61, "along b": 1.82, "at 31° from a": 1.83}, "birefringence_at_long_wavelengths": 0.197, "birefringence_at_589_nm": 0.224, "abbe_number": 23, "onset_of_direct_absorption_at_1_per_μm_eV": 4.26, "onset_above_band_gap_eV": 0.04, "onset_of_direct_absorption_at_10_per_μm_eV": 4.26, "direct_absorption_at_589_nm_per_μm": 0, "efficiency_of_an_ideal_solar_cell_0.5_μm_thick_by_direct_absorption_percent": 0.0}, "structure": {"cell": {"a": 5.934, "b": 8.93, "c": 11.38, "beta": 93.35}, "sites": [["C", "2a", 0.0226, 0, 0.3778], ["C", "2a", 0.0355, 0.3588, 0.6654], ["C", "2a", 0.0705, 0.3589, 0.2338], ["C", "2a", 0.1148, 0.7762, 0.2544], ["C", "2a", 0.1209, 0.5786, 0.5519], ["C", "2a", 0.1519, 0.0707, 0.7214], ["C", "2a", 0.1747, 0.9095, 0.7571], ["C", "2a", 0.1938, 0.5053, 0.204], ["C", "2a", 0.1988, 0.5263, 0.0716], ["C", "2a", 0.2406, 0.2928, 0.6366], ["C", "2a", 0.3226, 0.5134, 0.5219], ["C", "2a", 0.3807, 0.3717, 0.5635], ["C", "2a", 0.3793, 0.4452, 0.9026], ["C", "2a", 0.4683, 0.0697, 0.1342], ["H", "2a", 0.0898, 0.2715, 0.1685], ["H", "2a", 0.0728, 0.6887, 0.5191], ["H", "2a", 0.0942, 0.8189, 0.1635], ["H", "2a", 0.14, 0.3194, 0.3192], ["H", "2a", 0.1826, 0.0489, 0.3564], ["H", "2a", 0.2098, 0.4579, 0.8623], ["H", "2a", 0.2671, 0.8445, 0.6946], ["H", "2a", 0.2928, 0.7893, 0.2831], ["H", "2a", 0.2689, 0.9042, 0.8427], ["H", "2a", 0.2966, 0.0562, 0.0959], ["H", "2a", 0.3668, 0.5097, 0.2426], ["H", "2a", 0.4344, 0.5702, 0.4641], ["H", "2a", 0.4439, 0.3344, 0.8821], ["H", "2a", 0.4678, 0.6781, 0.8929], ["H", "2a", 0.4654, 0.0698, 0.2302], ["H", "2a", 0.4642, 0.8194, 0.4615], ["O", "2a", 0.0679, 0.6034, 0.0125], ["O", "2a", 0.3644, 0.4444, 0.0296], ["N", "2a", 0.0573, 0.6185, 0.2561], ["N", "2a", 0.3064, 0.1493, 0.6739]], "relaxed_in": "r²SCAN+rVV10", "starting_structure": "a measured one from the Crystallography Open Database"}, "ground_state": {"method": "r²SCAN+rVV10", "program": "dft", "energy_above_hull_meV_per_atom": 166, "magnetic_order": "none"}, "notes_on_the_results": {"notes": ["Every transition is moved up by 0.78 eV, which makes the least direct gap 4.26 eV, as in HSE06. The band gap in HSE06 is 4.22 eV, and without phonons nothing is absorbed between the two.", "The transition across r²SCAN+rVV10's least direct gap, at a point near k = (0.5, 0.38, −0.11), is allowed: its Kane energy 2|p|²/m is 1.02 eV, as a mean over polarisations. That is summed over the 2 transitions within about 0.03 eV of the lowest.", "Up to 11 eV, the mean ε₂, smoothed by 0.1 eV, has 5 peaks, of which the lowest in energy and the most prominent are 3.2 at 4.4 eV, 3.3 at 6.1 eV, 2.0 at 7.5 eV and 1.5 at 8.8 eV.", "The remaining notes are on the crystal's structure and ground state.", "Its volume ends 6% smaller than in the measured structure from which it began. The calculation leaves out thermal and zero-point expansion."]}, "run_times": {"this_property": ["HSE06 single point with band energies (68 atoms, 18 k-points, bands at 7 k-points): 37 s on 32 vCPUs (AMD EPYC).", "r²SCAN+rVV10 single point with independent-particle optics (68 atoms, 36 k-points, 18-point k-mesh for the optics, 248 bands, k·p interpolation between the k-points): 35 s on 16 vCPUs (AMD EPYC).", "r²SCAN+rVV10 single point with independent-particle optics (68 atoms, 36 k-points, 1 k-point for the optics, 92 empty bands): 32 s on 16 vCPUs (AMD EPYC).", "Together these used 38 vCPU-minutes."]}}